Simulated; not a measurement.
{"formula": "LaRh2Si2", "space_group": "I4/mmm", "property": "Bader charges", "method": {"name": "r²SCAN, with Bader's analysis of the density", "program": "our DFT code", "known_error": "In our tests on over 100 crystals, our DFT code's and VASP's mean charges of an element differed by 0.01 e in the median, and by about 0.3 e at most, in perchlorates, where our DFT code's match a calculation with all the electrons."}, "notes": ["A Bader charge is not an oxidation state: in a salt it's usually smaller, and in an alloy it also counts how the atoms share the space.", "Our own script averages the atoms' charges, and gives any maximum of the density on a bond between two like atoms of a non-metal or metalloid to those atoms.", "Electrons between the atoms, as in an electride, count as an atom's unless the density has a maximum there."], "structure": {"cell": {"a": 4.12, "c": 10.384}, "sites": [["La", "2a", 0, 0, 0], ["Rh", "4d", 0, 0.5, 0.25], ["Si", "4e", 0, 0, 0.3695]], "relaxed_in": "r²SCAN", "starting_structure": "a calculated one from the Materials Project"}, "values": {"mean_charges_e": {"La": 1.56, "Rh": -0.96, "Si": 0.18}, "mean_basin_volumes_Å3": {"La": 20.3, "Rh": 18.9, "Si": 15.0}}, "ground_state": {"method": "r²SCAN", "program": "our DFT code", "energy_above_hull_meV_per_atom": 0, "magnetic_order": "none"}, "run_times": {"this_property": ["Our DFT code, r²SCAN single point with Bader charges (5 atoms, 972 k-points): 13 s on 4 vCPUs (Intel Xeon)."]}}